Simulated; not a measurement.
{"material": "amorphous In₉₁Hf₉ oxide", "nominal_atomic_percent": {"Hf": 3.54, "In": 35.76, "O": 60.71}, "how_its_cells_were_made": "The learned potential PET-MAD-S 1.6 cooled 6 melts of about 100 atoms (starting temperature 3300 to 3900 K) at 73 to 85 K/ps, with its pressure corrected to DFT's, to 45% of their starting temperature, and then to 300 K in a few ps. VASP, in r²SCAN+rVV10 without spin, then relaxed each glass's atoms and volume at 0 K. Springs kept the hot anions from pairing. So fast a quench leaves more disorder than a real glass has, and the composition may really crystallise or unmix.", "cell": "Number 2 of 6. One cell's values scatter about the glass's.", "atoms_in_the_cell": {"Hf": 3, "In": 36, "O": 60}, "structure": {"method": "A learned potential's quench, last relaxed in r²SCAN+rVV10 by our DFT code.", "cubic_cell_side_angstrom": 10.967, "positions_angstrom": {"Hf": [[6.96, 10.25, 10.09], [10.69, 3.07, 5.6], [0.09, 2.99, 8.77]], "In": [[3.46, 8.72, 4.47], [8.78, 8.18, 4.25], [9.48, 8.11, 10.81], [4.71, 0.04, 7.43], [1.19, 6.04, 9.43], [9.33, 8.35, 7.51], [8.93, 5.38, 9.23], [10.9, 10.93, 5.57], [4.03, 10.87, 1.62], [8.4, 5.63, 2.28], [3.84, 5.82, 7.16], [5.53, 5.87, 3.79], [4.28, 3.32, 1.58], [6.4, 10.44, 4.78], [2.89, 2.88, 7.41], [2.42, 4.06, 3.94], [2.84, 0.77, 4.46], [1.79, 8.74, 7.13], [0.66, 6.69, 4.52], [5.21, 2.83, 9.65], [2.49, 0.3, 9.95], [5.41, 3.09, 5.88], [7.76, 2.83, 3.56], [6.22, 7.89, 7.07], [6.17, 8.25, 1.62], [5.82, 5.85, 10.5], [7.88, 2.54, 0.06], [3.99, 8.44, 9.57], [1.27, 1.7, 1.99], [8.41, 5.31, 6.0], [0.04, 5.11, 1.21], [8.74, 10.65, 2.38], [10.11, 0.17, 10.35], [3.08, 6.9, 1.68], [0.55, 9.42, 2.02], [7.95, 1.81, 7.52]], "O": [[1.22, 3.73, 2.13], [0.77, 1.39, 9.85], [5.77, 10.16, 0.76], [7.21, 9.18, 3.24], [3.34, 2.36, 3.21], [7.66, 6.3, 4.19], [3.85, 1.53, 6.08], [3.07, 1.57, 0.69], [3.73, 5.15, 2.7], [3.8, 1.48, 8.82], [10.56, 0.56, 1.56], [0.85, 4.69, 5.1], [7.59, 0.85, 3.63], [9.18, 6.09, 0.37], [0.22, 9.39, 10.84], [7.23, 4.34, 9.9], [5.92, 3.74, 3.89], [10.73, 4.43, 10.16], [9.91, 4.11, 7.4], [6.67, 1.23, 9.17], [0.95, 2.19, 7.09], [3.0, 9.94, 8.31], [2.56, 7.19, 8.4], [9.19, 3.9, 4.56], [4.57, 7.37, 0.31], [8.62, 3.55, 1.77], [10.35, 6.15, 2.91], [1.49, 6.43, 0.45], [9.95, 7.11, 5.71], [9.5, 1.42, 6.17], [2.39, 7.26, 5.7], [4.76, 3.87, 7.86], [1.76, 7.93, 3.05], [10.92, 9.63, 7.23], [3.09, 9.65, 0.13], [4.31, 4.41, 10.76], [8.22, 0.42, 0.41], [5.36, 6.39, 5.82], [10.13, 9.84, 4.01], [4.91, 9.32, 6.01], [9.46, 8.68, 1.89], [7.32, 8.24, 10.77], [5.18, 6.81, 8.63], [10.32, 7.06, 9.0], [9.23, 2.09, 9.33], [4.52, 10.58, 3.67], [2.0, 10.08, 5.43], [7.3, 3.59, 6.58], [5.71, 9.53, 8.66], [3.5, 4.23, 5.72], [0.78, 1.73, 4.41], [6.37, 0.94, 6.34], [1.78, 4.28, 8.51], [7.79, 9.0, 6.08], [5.9, 2.32, 0.71], [8.8, 9.75, 9.19], [2.06, 10.78, 2.61], [7.97, 6.6, 7.67], [6.45, 6.06, 1.71], [4.61, 7.72, 3.06]]}}, "density": {"method": "The volume that VASP's r²SCAN+rVV10 gave after the learned potential's quench.", "known_error": "It was 4% from the measured density (root mean square) in 45 oxide glasses and dense films.", "g_per_cm3": 7.09}, "thermal_conductivity": {"method": "Calculated by the harmonic theory of Allen and Feldman, in r²SCAN+rVV10 without spin, by our plane-wave PAW DFT code. That relaxed the cell's atoms again at its volume, to 0.003 eV/Å, and found its force constants by perturbation theory, at 500 eV and Γ. They were interpolated to 4×4×4 wavevectors, with the long-ranged forces of the Born charges. A mode's diffusivity sums its couplings to the others by the heat flux, and we gave that sum's delta function a Gaussian's standard deviation of 1 meV, which is four spacings of the lower half of the modes. The modes have Bose–Einstein statistics, and the structure is frozen at every temperature. Anharmonicity, the long free paths of sound waves, any electrons' heat and a film's interfaces are left out.", "known_error": "It usually reads low, and it failed its check on films. For about 55 bulk oxide glasses at room temperature, it gave a median 0.8 of the measured value, and 0.65 to 1.1 for eight in ten. About a quarter of those were measured as diffusivities, which we multiplied by our own heat capacities. For 19 oxide and nitride films the median was 0.8 too, but that range was 0.5 to 1.6, and it predicted the changes between one laboratory's films no better than assuming none. In–Zn and In–Ga–Zn oxides read 0.45 to 0.75, and no oxide of Hf or Zr could be checked. Other temperatures are nearly unchecked, and the cold values can be much lower still, as Si₃N₄'s was at 100 K.", "at_300_k_w_per_m_k": 0.788, "along_x_y_and_z_at_300_k_w_per_m_k": [0.802, 0.79, 0.773], "by_temperature_w_per_m_k": {"100 K": 0.439, "150 K": 0.58, "200 K": 0.677, "250 K": 0.743, "300 K": 0.788, "400 K": 0.842, "500 K": 0.87, "600 K": 0.887}}, "dielectric_response": {"method": "Perturbation theory in r²SCAN+rVV10 by our DFT code, on a shifted 2×2×2 mesh, with the ions' part from the harmonic modes at Γ. One soft mode can dominate that part in a cell.", "known_error": "These weren't themselves checked against measurements. In 356 oxide cells both constants were a median 2% above those of a method in VASP, whose static constant erred by about 25% against measured oxides. That one was 1.6 to 1.8 times too high for five of nine films with much La or Zr, and only 0.4 to 0.6 of the four highest measured constants, those of Nb₂O₅, SrTa₂O₆, LaLuO₃ and a bismuth borate.", "electronic_dielectric_constant": 4.48, "static_dielectric_constant": 16.2, "mean_born_charges_e": {"Hf": 4.99, "In": 3.28, "O": -2.22}}, "run_times": ["r²SCAN+rVV10 relaxation, perturbation theory with a field and Allen–Feldman sums in our DFT code (99 atoms): 488 s on 16 vCPUs (AMD EPYC)."]}